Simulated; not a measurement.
{"series": "Wet etching by HF, with 3 further water molecules: Ge(SiH₃)–SiH₃, with H or F on the centre", "what_changes": "the number of F groups on the centre", "about": "These values are gathered from the members' own records, and the series may have further members that aren't given here. A pair of members is compared in the methods that have both. The methods disagree on it if two put it in opposite orders, each by more than any stated margin, and it's otherwise too close to tell if one is within that margin. Signs are counted likewise. A percentage is null where the mean size is within the margin. Agreement between methods doesn't show that they're right.", "quantities": [{"quantity": "the free-energy barrier at 25 °C, in kJ/mol, as the largest rise from the separate reactants, their complex or an intermediate", "methods_and_checks": ["Each cluster is a free molecule, whose name gives the bond that breaks after a dash, or as atoms 1 and 2 of its SMILES, and one step's rate isn't a film's etch rate. The functionals' values are def2-TZVPD single points by PySCF 2.15.1, in SMD water unless another continuum is named, on B3LYP-D4's structures, which a learned potential proposed, and with B3LYP-D4's vibrations. Any CCSD(T) is Psi4 1.11's DLPNO, with MP2's correction to the basis limit and ωB97M-V's solvation. The separate reactants are the cluster alone, and the etchant with its waters, each at 1 mol/L but for water, which is pure. Every method's barrier is along the path whose top is the lowest found by ωB97M-V, though it may start from a minimum beside that path, and every method's highest free energy is on that same path, which needn't be the lowest by the other methods. These calculations missed their check against measurements. ωB97M-V's barriers are 13 kJ/mol (17%) off on average for molecules in water, and order 49 of 53 clearly different pairs rightly, but its differences are about as far off as the measured ones are large. Against films' etch rates it's 27 kJ/mol (30%) off for Si, Ge and their compounds, and 44 (54%) too low for metals' oxides. It orders only 24 of 35 clear pairs of films rightly, and wrongly makes nitride faster than silica in dilute HF, and Ge slower than Si in H₂O₂."], "members": [{"member": "GeH₂(SiH₃)–SiH₃", "note": "Direct.", "ωB97M-V": 173.9, "PBE0-D3(BJ)": 172.6, "r²SCAN-D4": 169.3, "LC-ωPBE-D3(BJ)": 180.8, "CCSD(T)": 192.5, "ωB97M-V in C-PCM": 182.8}, {"member": "GeH(SiH₃)F–SiH₃", "note": "Associative.", "ωB97M-V": 154.7, "PBE0-D3(BJ)": 154.2, "r²SCAN-D4": 148.0, "LC-ωPBE-D3(BJ)": 165.2, "ωB97M-V in C-PCM": 165.1}, {"member": "Ge(SiH₃)F₂–SiH₃", "note": "Direct.", "ωB97M-V": 161.0, "PBE0-D3(BJ)": 164.2, "r²SCAN-D4": 151.1, "LC-ωPBE-D3(BJ)": 173.2, "ωB97M-V in C-PCM": 168.4}], "agreement": {"margin": 4.0, "all methods": {"on_each_member's_sign": {"agree": 3, "disagree": 0}, "on_each_pair's_order": {"agree": 2, "disagree": 0, "too_close_to_tell": 1}}, "PBE0-D3(BJ) against ωB97M-V": {"on_each_member's_sign": {"agree": 3, "disagree": 0}, "on_each_pair's_order": {"agree": 3, "disagree": 0}, "mean_difference": 0.467, "mean_absolute_difference_as_percent_of_the_mean_size": 1.0, "mean_absolute_difference_in_changes_between_members_as_percent_of_their_mean_size": 23.4}, "r²SCAN-D4 against ωB97M-V": {"on_each_member's_sign": {"agree": 3, "disagree": 0}, "on_each_pair's_order": {"agree": 2, "disagree": 0, "too_close_to_tell": 1}, "mean_difference": -7.07, "mean_absolute_difference_as_percent_of_the_mean_size": 4.3, "mean_absolute_difference_in_changes_between_members_as_percent_of_their_mean_size": 27.6}, "LC-ωPBE-D3(BJ) against ωB97M-V": {"on_each_member's_sign": {"agree": 3, "disagree": 0}, "on_each_pair's_order": {"agree": 3, "disagree": 0}, "mean_difference": 9.87, "mean_absolute_difference_as_percent_of_the_mean_size": 6.0, "mean_absolute_difference_in_changes_between_members_as_percent_of_their_mean_size": 27.6}, "ωB97M-V in C-PCM against ωB97M-V": {"on_each_member's_sign": {"agree": 3, "disagree": 0}, "on_each_pair's_order": {"agree": 2, "disagree": 0, "too_close_to_tell": 1}, "mean_difference": 8.9, "mean_absolute_difference_as_percent_of_the_mean_size": 5.5, "mean_absolute_difference_in_changes_between_members_as_percent_of_their_mean_size": 15.6}}}, {"quantity": "the path's highest free energy above the separate reactants at 25 °C, in kJ/mol", "methods_and_checks": ["Each cluster is a free molecule, whose name gives the bond that breaks after a dash, or as atoms 1 and 2 of its SMILES, and one step's rate isn't a film's etch rate. The functionals' values are def2-TZVPD single points by PySCF 2.15.1, in SMD water unless another continuum is named, on B3LYP-D4's structures, which a learned potential proposed, and with B3LYP-D4's vibrations. Any CCSD(T) is Psi4 1.11's DLPNO, with MP2's correction to the basis limit and ωB97M-V's solvation. The separate reactants are the cluster alone, and the etchant with its waters, each at 1 mol/L but for water, which is pure. Every method's barrier is along the path whose top is the lowest found by ωB97M-V, though it may start from a minimum beside that path, and every method's highest free energy is on that same path, which needn't be the lowest by the other methods. These calculations missed their check against measurements. ωB97M-V's barriers are 13 kJ/mol (17%) off on average for molecules in water, and order 49 of 53 clearly different pairs rightly, but its differences are about as far off as the measured ones are large. Against films' etch rates it's 27 kJ/mol (30%) off for Si, Ge and their compounds, and 44 (54%) too low for metals' oxides. It orders only 24 of 35 clear pairs of films rightly, and wrongly makes nitride faster than silica in dilute HF, and Ge slower than Si in H₂O₂."], "members": [{"member": "GeH₂(SiH₃)–SiH₃", "ωB97M-V": 173.9, "PBE0-D3(BJ)": 172.6, "r²SCAN-D4": 169.3, "LC-ωPBE-D3(BJ)": 180.8, "CCSD(T)": 192.5, "ωB97M-V in C-PCM": 182.8}, {"member": "GeH(SiH₃)F–SiH₃", "ωB97M-V": 154.7, "PBE0-D3(BJ)": 154.2, "r²SCAN-D4": 148.0, "LC-ωPBE-D3(BJ)": 165.2, "ωB97M-V in C-PCM": 165.1}, {"member": "Ge(SiH₃)F₂–SiH₃", "ωB97M-V": 161.0, "PBE0-D3(BJ)": 164.2, "r²SCAN-D4": 151.1, "LC-ωPBE-D3(BJ)": 173.2, "ωB97M-V in C-PCM": 168.4}], "agreement": {"margin": 4.0, "all methods": {"on_each_member's_sign": {"agree": 3, "disagree": 0}, "on_each_pair's_order": {"agree": 2, "disagree": 0, "too_close_to_tell": 1}}, "PBE0-D3(BJ) against ωB97M-V": {"on_each_member's_sign": {"agree": 3, "disagree": 0}, "on_each_pair's_order": {"agree": 3, "disagree": 0}, "mean_difference": 0.467, "mean_absolute_difference_as_percent_of_the_mean_size": 1.0, "mean_absolute_difference_in_changes_between_members_as_percent_of_their_mean_size": 23.4}, "r²SCAN-D4 against ωB97M-V": {"on_each_member's_sign": {"agree": 3, "disagree": 0}, "on_each_pair's_order": {"agree": 2, "disagree": 0, "too_close_to_tell": 1}, "mean_difference": -7.07, "mean_absolute_difference_as_percent_of_the_mean_size": 4.3, "mean_absolute_difference_in_changes_between_members_as_percent_of_their_mean_size": 27.6}, "LC-ωPBE-D3(BJ) against ωB97M-V": {"on_each_member's_sign": {"agree": 3, "disagree": 0}, "on_each_pair's_order": {"agree": 3, "disagree": 0}, "mean_difference": 9.87, "mean_absolute_difference_as_percent_of_the_mean_size": 6.0, "mean_absolute_difference_in_changes_between_members_as_percent_of_their_mean_size": 27.6}, "ωB97M-V in C-PCM against ωB97M-V": {"on_each_member's_sign": {"agree": 3, "disagree": 0}, "on_each_pair's_order": {"agree": 2, "disagree": 0, "too_close_to_tell": 1}, "mean_difference": 8.9, "mean_absolute_difference_as_percent_of_the_mean_size": 5.5, "mean_absolute_difference_in_changes_between_members_as_percent_of_their_mean_size": 15.6}}}, {"quantity": "the free energy of the whole reaction with the neutral reagent, between separate molecules with no explicit water at 25 °C, in kJ/mol", "methods_and_checks": ["Each cluster is a free molecule, whose name gives the bond that breaks after a dash, or as atoms 1 and 2 of its SMILES, and one step's rate isn't a film's etch rate. The functionals' values are def2-TZVPD single points by PySCF 2.15.1, in SMD water unless another continuum is named, on B3LYP-D4's structures, which a learned potential proposed, and with B3LYP-D4's vibrations. Any CCSD(T) is Psi4 1.11's DLPNO, with MP2's correction to the basis limit and ωB97M-V's solvation. The separate reactants are the cluster alone, and the etchant with its waters, each at 1 mol/L but for water, which is pure.", "Against eight measured equilibria, ωB97M-V's net reactions are 28 kJ/mol (109%) too favourable for the four in which HF replaces a borate's OH, and 6 (47%) off on average for the rest.", "Against the NBS tables (Wagman et al., J. Phys. Chem. Ref. Data 11, Suppl. 2, 1982), ωB97M-V in SMD hydrates a lone HF 14 kJ/mol (43%) too weakly, and a water 4 kJ/mol (16%) too strongly, which by itself makes the side with HF too high."], "members": [{"member": "GeH₂(SiH₃)–SiH₃", "ωB97M-V": -35.2, "PBE0-D3(BJ)": -17.0, "r²SCAN-D4": -30.0, "LC-ωPBE-D3(BJ)": -25.3, "CCSD(T)": -23.0, "ωB97M-V in C-PCM": -32.1}, {"member": "GeH(SiH₃)F–SiH₃", "ωB97M-V": -58.6, "PBE0-D3(BJ)": -41.0, "r²SCAN-D4": -55.8, "LC-ωPBE-D3(BJ)": -48.9, "CCSD(T)": -48.7, "ωB97M-V in C-PCM": -55.7}, {"member": "Ge(SiH₃)F₂–SiH₃", "ωB97M-V": -58.6, "PBE0-D3(BJ)": -41.5, "r²SCAN-D4": -57.0, "LC-ωPBE-D3(BJ)": -49.4, "CCSD(T)": -50.5, "ωB97M-V in C-PCM": -57.6}], "agreement": {"margin": 4.0, "all methods": {"on_each_member's_sign": {"agree": 3, "disagree": 0}, "on_each_pair's_order": {"agree": 2, "disagree": 0, "too_close_to_tell": 1}}, "PBE0-D3(BJ) against ωB97M-V": {"on_each_member's_sign": {"agree": 3, "disagree": 0}, "on_each_pair's_order": {"agree": 2, "disagree": 0, "too_close_to_tell": 1}, "mean_difference": 17.6, "mean_absolute_difference_as_percent_of_the_mean_size": 34.7, "mean_absolute_difference_in_changes_between_members_as_percent_of_their_mean_size": 4.7}, "r²SCAN-D4 against ωB97M-V": {"on_each_member's_sign": {"agree": 3, "disagree": 0}, "on_each_pair's_order": {"agree": 2, "disagree": 0, "too_close_to_tell": 1}, "mean_difference": 3.2, "mean_absolute_difference_as_percent_of_the_mean_size": 6.3, "mean_absolute_difference_in_changes_between_members_as_percent_of_their_mean_size": 15.4}, "LC-ωPBE-D3(BJ) against ωB97M-V": {"on_each_member's_sign": {"agree": 3, "disagree": 0}, "on_each_pair's_order": {"agree": 2, "disagree": 0, "too_close_to_tell": 1}, "mean_difference": 9.6, "mean_absolute_difference_as_percent_of_the_mean_size": 18.9, "mean_absolute_difference_in_changes_between_members_as_percent_of_their_mean_size": 3.0}, "CCSD(T) against ωB97M-V": {"on_each_member's_sign": {"agree": 3, "disagree": 0}, "on_each_pair's_order": {"agree": 2, "disagree": 0, "too_close_to_tell": 1}, "mean_difference": 10.1, "mean_absolute_difference_as_percent_of_the_mean_size": 19.8, "mean_absolute_difference_in_changes_between_members_as_percent_of_their_mean_size": 17.5}, "ωB97M-V in C-PCM against ωB97M-V": {"on_each_member's_sign": {"agree": 3, "disagree": 0}, "on_each_pair's_order": {"agree": 2, "disagree": 0, "too_close_to_tell": 1}, "mean_difference": 2.33, "mean_absolute_difference_as_percent_of_the_mean_size": 4.6, "mean_absolute_difference_in_changes_between_members_as_percent_of_their_mean_size": 9.0}}}]}